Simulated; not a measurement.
{"formula": "LaNbO4", "space_group": "C2/c", "property": "relaxed structure and ground state", "method": {"name": "LDA", "program": "dft", "in_general": "The crystal is relaxed with density functional theory in a plane-wave PAW code, using LDA, the local density approximation, with spin. DFT starts from a learned potential's guess (PET-MAD or PET-OMat) where that lies near the starting structure, and from the starting structure too where the guess goes far. A few collinear magnetic orders are tried wherever a moment survives, and the relaxation keeps the starting symmetry unless such an order lowers it. All this is at 0 K, for perfectly ordered crystals, without zero-point energy, spin–orbit coupling, a Hubbard U or long-range dispersion forces.", "caveats": ["Its PAW files were made for PBE, and in tests two programs' LDA formation energies typically differed by 0.01 eV per atom, and by 0.02 in oxides."]}, "structure": {"cell": {"a": 7.158, "b": 11.266, "c": 5.101, "beta": 129.74}, "sites": [["La", "4e", 0, 0.1315, 0.25], ["Nb", "4e", 0, 0.5981, 0.25], ["O", "8f", 0.1493, 0.2944, 0.662], ["O", "8f", 0.232, 0.4695, 0.198]], "relaxed_in": "LDA", "starting_structure": "a measured one from the Crystallography Open Database", "before_relaxation": {"space_group": "C2/c", "cell": {"a": 7.358, "b": 11.542, "c": 5.216, "beta": 130.93}, "sites": [["La", "4e", 0, 0.1294, 0.25], ["Nb", "4e", 0, 0.6037, 0.25], ["O", "8f", 0.1442, 0.2964, 0.6553], ["O", "8f", 0.2359, 0.4661, 0.1838]]}}, "values": {"volume_Å3_per_atom": 13.18, "density_g_per_cm3": 6.21, "formation_energy_eV_per_atom": -3.473, "band_gap_eV": 3.54, "least_direct_gap_eV": 3.73, "magnetic_order": "none"}, "measured": ["Measured at an unlisted temperature: a = 7.358 Å, b = 11.542 Å, c = 5.216 Å and β = 130.93° (Physica Status Solidi, Sectio A: Applied Research 50, 695, 1978; COD 1525401). The relaxed volume is 5.5% smaller. In the measured cell, the relaxed fractional coordinates put every atom within 0.11 Å of its measured place."], "notes_on_the_results": {"notes": ["Relaxed LaNbO₄: space group C2/c, 12 atoms in the primitive cell, 13.18 Å³ per atom, 6.21 g/cm³", "Neighbours: La has 8 O at 2.40 to 2.54 Å. Nb has 6 O (2 at 1.85, 2 at 1.93 and 2 at 2.34 Å). O1 has 1 Nb at 1.85 Å and 2 La at 2.40 and 2.46 Å. O2 has 2 Nb at 1.93 and 2.34 Å and 2 La at 2.45 and 2.54 Å. The shortest Nb–Nb distance is 3.38 Å, La–Nb 3.60 Å and La–La 3.84 Å.", "Formation energy: −3.473 eV per atom, from double hcp La (space group P6_3/mmc), bcc Nb (space group Im-3m) and O₂ molecules.", "Magnetism: no moments survive from a start with parallel spins.", "Band gap (LDA): 3.54 eV, indirect, from Γ to the zone-boundary point k = (0, 1, 0). The least direct gap is 3.73 eV, at a point near k = (0, 0.78, 0). Here k is in the reciprocal axes of the conventional cell."]}, "run_times": {"this_calculation": ["LDA single point, 2 runs (12 atoms): 6 s (60 k-points, spin-polarised) and 7 s (256 k-points) on 4 vCPUs.", "LDA relaxation (12 atoms, 60 k-points, 8 steps): 10 s on 4 vCPUs (Intel Xeon).", "LDA single point with band energies, 2 runs (12 atoms, 60 k-points): 4 s (bands at 20 k-points) and 9 s (bands at 110 k-points) on 4 vCPUs.", "Together these used 2.4 vCPU-minutes."]}}